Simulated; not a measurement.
{"material": "P6₃/mcm Hf₅Ge₃(10-10) on Fm-3m ThN(100)", "family": "joints between two conductors", "design": {"substrate": "ThN", "film": "Hf5Ge3", "fit": 1}, "method": "One abrupt interface between two stoichiometric slabs in vacuum, at 0 K, with the film strained to the substrate. Indices are on the axes of each space group's standard setting. Each crystal was relaxed beforehand in r²SCAN+rVV10 in VASP. The learned potential PET-MAD ranked its faces and endings, and with D3 chose the arrangement, and but for magnetic metals and some other magnets set the film's thinning and inner displacements and each slab's far face, which DFT holds as they are. r²SCAN+rVV10 in our DFT code (PAW, 480 eV, dipole correction) relaxed up to 6 Å on each side of the interface, and the same atoms of each slab alone, for up to three pairs of endings. The values are those of the pair with the highest work of separation less the cost of its two cuts, which is the potential's less what the bare slabs gain in DFT.", "check_against_measurements": {"summary": "The works were compared with published values for 30 pairs. The 6 pairs of solid elements, whose values rest on estimated surface energies, were 0.27 J/m² off (root mean square), but the 24 of a metal on a carbide, nitride or boride, mostly measured as liquid drops and then raised by 28% (the median by which the solid metals' calculated surface energies exceed their liquids' measured surface tensions), were 1.3 J/m² too high on average, and their differences hardly beat predicting none (1.15 against 1.26 J/m²). The work functions of 41 faces, nearly all of elements, were 0.31 eV off, and 0.11 eV too low on average. Works between other compounds, and the distance, are unchecked. About a fifth of the library was added after this comparison: most of its magnets, ordered alloys and semimetals, every crystal of over 24 atoms, and those with Pr, Nd or a noble gas.", "properties": {"work of separation": {"bar": "missed, with an error in a change of 1.18 J/m², against a bar of 0.45 and 1.44 for predicting no change", "least_change_taken_as_resolved": "1.45 J/m²"}, "contact potential": {"bar": "missed, with an error in a change of 0.41 eV, against a bar of 0.30 and 0.82 for predicting no change", "least_change_taken_as_resolved": "0.45 eV"}}}, "warnings": ["Nothing tests how far the two crystals would react in time, or whether this interface could be grown. Other faces, endings or oxygen contents can give very different values."], "substrate": {"formula": "ThN", "space_group": "Fm-3m", "lattice_lengths_A": [5.16, 5.16, 5.16], "face": "(100)", "cells_in_the_ending": 1, "outer_planes_before_relaxing": "ThN, ThN at 2.6 Å", "on_the_relaxed_bare_face": "each element's outermost atom lies at a depth of 0.0 Å for N and 0.0 Å for Th", "bare_work_function_eV": 2.35}, "film": {"formula": "Hf5Ge3", "space_group": "P6_3/mcm", "lattice_lengths_A": [7.929, 7.929, 5.502], "face": "(10-10)", "cells_in_the_ending": 1, "outer_planes_before_relaxing": "Hf₂, Hf₂ at 0.6 Å, Ge₂ at 0.9 Å, Ge₂ at 2.5 Å", "on_the_relaxed_bare_face": "each element's outermost atom lies at a depth of 0.0 Å for Hf and 0.3 Å for Ge", "note": "The lattice lengths are the unstrained crystal's, and the bare levels the strained film's.", "bare_work_function_eV": 3.76}, "fit": "3 cells of Hf₅Ge₃(10-10) on 10 of ThN(100), with [1-210] along [01-3], in 133.2 Å² and 196 atoms; the film is strained by +2.9% and −1.1% in the plane and −0.8% along its normal", "values": {"work_of_separation_J_per_m2": 2.48, "shortest_distance_across_A": 2.18, "contact_potential_eV": 1.4}, "standard_errors": {}, "definitions": {"work_of_separation_J_per_m2": "The energy to part the interface into two relaxed slabs, with the film still strained.", "shortest_distance_across_A": "The shortest distance between an atom of the substrate and one of the film.", "contact_potential_eV": "The film's work function less the substrate's, on the bare faces that join."}, "search": ["the learned potential PET-MAD, with D3's dispersion, relaxed 30 placings of 3 pairs of endings, and has a work of separation of 2.54 J/m² for this one", "ThN ends, before relaxing and in one cell of its face, in ThN, ThN at 2.6 Å", "Hf₅Ge₃ ends, before relaxing and in one cell of its face, in Hf₂, Hf₂ at 0.6 Å, Ge₂ at 0.9 Å, Ge₂ at 2.5 Å"], "other_endings": ["in the same DFT with Hf₅Ge₃ ending in Ge₂, Hf₂ at 0.4 Å, Hf₂ at 0.9 Å, Hf₂Ge₂ at 2.7 Å, which ranks 0.39 J/m² behind: contact potential +2.10 eV and work of separation 2.03 J/m², with a bare work function of 4.46 eV for Hf₅Ge₃ and Hf–N nearest across (its joined cell's furthest atom, of Hf, moved 0.68 Å)", "in the same DFT with Hf₅Ge₃ ending in Hf₂Ge₂, Hf₂ at 1.7 Å, Hf₂ at 2.3 Å, Ge₂ at 2.7 Å, which ranks 0.43 J/m² behind: contact potential +1.43 eV and work of separation 2.06 J/m², with a bare work function of 3.79 eV for Hf₅Ge₃ and Hf–N nearest across (its joined cell's furthest atom, of Hf, moved 0.51 Å)"], "bonding": "shortest distance across 2.18 Å (Hf–N, the film's atom first); contacts within 1.17 times their covalent radii and 0.7 Å of both atoms' shortest: Hf–N 6.0 per nm² at 2.18–2.31 Å, Hf–Th 4.5 per nm² at 2.86–3.28 Å, Ge–Th 5.3 per nm² at 3.17–3.75 Å", "structure": {"cell_A": [[3.649, 7.298, 0.0], [-14.596, 7.298, 0.0], [0.0, 0.0, 38.4]], "symbols": "Th N Th N Th N Th N Th N Th N Th N Th N Th N Th N Th N Th N Th N Th N Th N Th N Th N Th N Th N Th N Th N Th N Th N Th N Th N Th N Th N Th N Th N Th N Th N Th N Th N Th N Th N Th N Th N Th N Th N Th N Th N Th N Th N Th N Th N Th N Th N Th N Th N Th N Hf Hf Ge Ge Hf Hf Hf Hf Ge Ge Ge Ge Hf Hf Hf Hf Hf Hf Ge Ge Hf Hf Hf Hf Ge Ge Ge Ge Hf Hf Hf Hf Hf Hf Ge Ge Hf Hf Hf Hf Ge Ge Ge Ge Hf Hf Hf Hf Hf Hf Ge Ge Hf Hf Hf Hf Ge Ge Ge Ge Hf Hf Hf Hf Hf Hf Ge Ge Hf Hf Hf Hf Ge Ge Ge Ge Hf Hf Hf Hf Hf Hf Ge Ge Hf Hf Hf Hf Ge Ge Ge Ge Hf Hf Hf Hf", "substrate_atoms": 100, "positions_from_the_learned_potential_A": [[-10.94, 7.29, 7.04], [-9.12, 9.13, 7.11], [-9.12, 9.12, 9.56], [-10.94, 7.3, 9.42], [-10.95, 7.3, 12.07], [-9.12, 9.12, 12.07], [-9.11, 9.14, 14.66], [-10.95, 7.29, 14.62], [-11.0, 7.36, 17.18], [-9.05, 9.16, 17.23], [-10.94, 10.94, 7.04], [-9.12, 12.77, 7.11], [-9.12, 12.77, 9.56], [-10.94, 10.95, 9.42], [-10.95, 10.95, 12.07], [-9.12, 12.77, 12.07], [-9.13, 12.73, 14.65], [-10.96, 10.91, 14.62], [-11.05, 10.83, 17.18], [-9.11, 12.65, 17.19], [-3.65, 10.94, 7.04], [-5.47, 5.48, 7.11], [-5.47, 5.47, 9.56], [-7.29, 3.65, 9.42], [-7.3, 3.65, 12.07], [-5.47, 5.47, 12.07], [-5.45, 5.58, 14.49], [-7.27, 3.72, 14.55], [-7.02, 3.92, 17.02], [-5.29, 5.69, 16.81], [-7.3, 7.29, 7.04], [-5.47, 9.13, 7.11], [-5.47, 9.12, 9.56], [-7.29, 7.3, 9.42], [-7.3, 7.3, 12.07], [-5.47, 9.12, 12.07], [-5.44, 9.22, 14.63], [-7.28, 7.37, 14.63], [-7.1, 7.41, 17.17], [-5.08, 9.42, 17.21], [-7.3, 10.94, 7.04], [-9.12, 5.48, 7.11], [-9.12, 5.47, 9.56], [-7.29, 10.95, 9.42], [-7.3, 10.95, 12.07], [-9.12, 5.47, 12.07], [-9.11, 5.54, 14.64], [-7.28, 10.98, 14.62], [-7.11, 10.93, 17.21], [-8.99, 5.67, 17.18], [-3.65, 3.65, 7.04], [-1.82, 5.48, 7.11], [-1.82, 5.47, 9.56], [-3.65, 3.65, 9.42], [-3.65, 3.65, 12.07], [-1.82, 5.47, 12.07], [-1.82, 5.45, 14.57], [-3.65, 3.68, 14.58], [-3.63, 3.7, 17.0], [-1.89, 5.45, 17.24], [-3.65, 7.29, 7.04], [-1.82, 9.13, 7.11], [-1.82, 9.12, 9.56], [-3.65, 7.3, 9.42], [-3.65, 7.3, 12.07], [-1.82, 9.12, 12.07], [-1.83, 9.15, 14.49], [-3.62, 7.36, 14.58], [-3.56, 7.44, 17.11], [-1.77, 9.25, 16.8], [-10.94, 14.59, 7.04], [-12.77, 9.13, 7.11], [-12.77, 9.12, 9.56], [-14.59, 7.3, 9.42], [0.0, 0.0, 12.07], [-12.77, 9.12, 12.07], [-12.81, 9.04, 14.65], [-10.97, 14.54, 14.58], [3.41, 6.98, 17.13], [-13.08, 8.88, 17.18], [0.0, 3.65, 7.04], [1.83, 5.48, 7.11], [1.83, 5.47, 9.56], [0.0, 3.65, 9.42], [0.0, 3.65, 12.07], [1.82, 5.47, 12.07], [1.78, 5.36, 14.63], [-0.03, 3.59, 14.58], [-0.29, 3.39, 17.12], [1.54, 5.16, 17.19], [0.0, 7.29, 7.04], [-1.82, 1.83, 7.11], [-1.82, 1.82, 9.56], [0.0, 7.3, 9.42], [0.0, 7.3, 12.07], [-1.82, 1.82, 12.07], [-1.84, 1.75, 14.58], [-0.0, 7.26, 14.55], [-0.19, 7.25, 17.0], [-2.02, 1.52, 17.14], [-6.11, 5.81, 31.27], [-2.03, 7.89, 31.27], [-4.85, 8.34, 31.35], [-3.29, 5.36, 31.36], [-3.91, 10.22, 29.68], [-4.24, 3.48, 29.68], [-1.64, 5.64, 29.05], [-4.07, 6.85, 29.05], [-1.74, 8.47, 28.68], [-6.4, 5.23, 28.69], [-4.57, 8.88, 27.17], [-3.57, 4.82, 27.17], [-3.46, 1.99, 26.8], [-5.9, 3.2, 26.8], [-2.4, 7.15, 26.21], [-5.74, 6.55, 26.21], [-4.35, 9.34, 24.51], [-3.79, 4.36, 24.51], [-6.7, 4.63, 24.51], [-1.45, 9.07, 24.51], [-5.79, 6.44, 22.77], [-2.37, 7.14, 22.79], [-3.46, 1.99, 22.2], [-5.95, 3.12, 22.21], [-3.48, 4.79, 21.92], [-4.61, 8.77, 21.96], [-6.59, 5.0, 20.12], [-1.85, 8.26, 20.16], [-1.74, 5.54, 19.46], [-4.25, 6.64, 20.11], [-4.35, 3.37, 19.74], [-4.4, 9.76, 19.39], [-10.98, 8.24, 31.27], [-6.89, 10.32, 31.27], [-9.71, 10.77, 31.35], [-8.16, 7.79, 31.36], [-8.77, 12.65, 29.68], [-9.1, 5.91, 29.68], [-6.5, 8.07, 29.05], [-8.94, 9.28, 29.05], [-6.6, 10.9, 28.68], [-11.27, 7.66, 28.69], [-9.44, 11.32, 27.17], [-8.43, 7.25, 27.17], [-8.33, 4.42, 26.8], [-10.76, 5.64, 26.8], [-7.27, 9.58, 26.21], [-10.61, 8.98, 26.21], [-9.21, 11.78, 24.51], [-8.66, 6.79, 24.51], [-11.56, 7.06, 24.51], [-6.31, 11.51, 24.51], [-10.62, 9.02, 22.84], [-7.3, 9.51, 22.89], [-8.39, 4.34, 22.22], [-10.79, 5.6, 22.25], [-8.57, 7.21, 21.88], [-9.36, 11.32, 21.89], [-11.16, 7.6, 20.32], [-6.8, 10.84, 20.34], [-6.66, 7.96, 20.24], [-9.02, 9.2, 19.43], [-9.13, 5.78, 19.36], [-8.89, 12.63, 19.34], [-1.25, 3.38, 31.27], [-11.76, 12.76, 31.27], [0.02, 5.9, 31.35], [-13.02, 10.23, 31.36], [0.96, 7.79, 29.68], [-13.97, 8.34, 29.68], [-11.37, 10.5, 29.05], [0.79, 4.42, 29.05], [-11.47, 13.34, 28.68], [-1.54, 2.8, 28.69], [0.29, 6.45, 27.17], [-13.3, 9.68, 27.17], [-13.19, 6.85, 26.8], [-1.03, 0.77, 26.8], [-12.13, 12.02, 26.21], [-0.88, 4.12, 26.21], [0.52, 6.91, 24.51], [-13.52, 9.23, 24.51], [-1.83, 2.2, 24.51], [-11.18, 13.94, 24.51], [-0.81, 4.21, 22.89], [-12.08, 12.15, 22.74], [-13.15, 6.93, 22.24], [-0.96, 0.91, 22.23], [-13.28, 9.83, 21.92], [0.32, 6.5, 21.73], [-1.17, 3.04, 20.35], [-11.3, 13.68, 20.24], [-11.29, 10.61, 20.25], [1.17, 4.97, 19.36], [-13.5, 8.73, 19.33], [1.23, 8.22, 19.42]], "relaxed_positions_A": [[-10.94, 7.29, 7.04], [-9.12, 9.13, 7.11], [-9.12, 9.12, 9.56], [-10.94, 7.3, 9.42], [-10.95, 7.3, 12.07], [-9.12, 9.12, 12.07], [-9.11, 9.13, 14.69], [-10.95, 7.28, 14.65], [-10.98, 7.33, 17.25], [-9.06, 9.16, 17.28], [-10.94, 10.94, 7.04], [-9.12, 12.77, 7.11], [-9.12, 12.77, 9.56], [-10.94, 10.95, 9.42], [-10.95, 10.95, 12.07], [-9.12, 12.77, 12.07], [-9.12, 12.74, 14.69], [-10.96, 10.91, 14.67], [-11.03, 10.84, 17.22], [-9.12, 12.66, 17.25], [-3.65, 10.94, 7.04], [-5.47, 5.48, 7.11], [-5.47, 5.47, 9.56], [-7.29, 3.65, 9.42], [-7.3, 3.65, 12.07], [-5.47, 5.47, 12.07], [-5.45, 5.53, 14.54], [-7.3, 3.67, 14.6], [-7.08, 3.87, 17.09], [-5.36, 5.68, 16.88], [-7.3, 7.29, 7.04], [-5.47, 9.13, 7.11], [-5.47, 9.12, 9.56], [-7.29, 7.3, 9.42], [-7.3, 7.3, 12.07], [-5.47, 9.12, 12.07], [-5.46, 9.19, 14.66], [-7.28, 7.36, 14.7], [-7.12, 7.37, 17.26], [-5.13, 9.35, 17.25], [-7.3, 10.94, 7.04], [-9.12, 5.48, 7.11], [-9.12, 5.47, 9.56], [-7.29, 10.95, 9.42], [-7.3, 10.95, 12.07], [-9.12, 5.47, 12.07], [-9.12, 5.52, 14.67], [-7.29, 10.97, 14.66], [-7.14, 10.96, 17.28], [-9.01, 5.66, 17.25], [-3.65, 3.65, 7.04], [-1.82, 5.48, 7.11], [-1.82, 5.47, 9.56], [-3.65, 3.65, 9.42], [-3.65, 3.65, 12.07], [-1.82, 5.47, 12.07], [-1.82, 5.45, 14.63], [-3.67, 3.65, 14.64], [-3.63, 3.69, 17.11], [-1.86, 5.44, 17.34], [-3.65, 7.29, 7.04], [-1.82, 9.13, 7.11], [-1.82, 9.12, 9.56], [-3.65, 7.3, 9.42], [-3.65, 7.3, 12.07], [-1.82, 9.12, 12.07], [-1.82, 9.13, 14.54], [-3.66, 7.33, 14.64], [-3.56, 7.39, 17.18], [-1.79, 9.25, 16.89], [-10.94, 14.59, 7.04], [-12.77, 9.13, 7.11], [-12.77, 9.12, 9.56], [-14.59, 7.3, 9.42], [0.0, 0.0, 12.07], [-12.77, 9.12, 12.07], [-12.8, 9.06, 14.69], [-10.97, 14.57, 14.61], [3.47, 7.04, 17.2], [-13.02, 8.93, 17.24], [0.0, 3.65, 7.04], [1.83, 5.48, 7.11], [1.83, 5.47, 9.56], [0.0, 3.65, 9.42], [0.0, 3.65, 12.07], [1.82, 5.47, 12.07], [1.79, 5.4, 14.67], [-0.01, 3.6, 14.64], [-0.2, 3.46, 17.22], [1.59, 5.23, 17.25], [0.0, 7.29, 7.04], [-1.82, 1.83, 7.11], [-1.82, 1.82, 9.56], [0.0, 7.3, 9.42], [0.0, 7.3, 12.07], [-1.82, 1.82, 12.07], [-1.84, 1.78, 14.64], [0.02, 7.26, 14.6], [-0.18, 7.27, 17.1], [-1.98, 1.59, 17.21], [-6.1, 5.83, 31.39], [-2.02, 7.91, 31.39], [-4.84, 8.36, 31.47], [-3.28, 5.38, 31.47], [-3.9, 10.24, 29.8], [-4.23, 3.5, 29.79], [-1.63, 5.65, 29.17], [-4.06, 6.87, 29.17], [-1.73, 8.49, 28.8], [-6.39, 5.25, 28.8], [-4.56, 8.9, 27.29], [-3.56, 4.84, 27.29], [-3.45, 2.01, 26.92], [-5.88, 3.22, 26.92], [-2.39, 7.17, 26.33], [-5.73, 6.57, 26.33], [-4.34, 9.36, 24.63], [-3.78, 4.38, 24.63], [-6.69, 4.65, 24.63], [-1.44, 9.09, 24.63], [-5.76, 6.5, 22.93], [-2.38, 7.15, 22.93], [-3.46, 2.0, 22.31], [-5.93, 3.17, 22.3], [-3.42, 4.79, 22.02], [-4.6, 8.82, 22.05], [-6.59, 5.01, 20.13], [-1.9, 8.27, 20.25], [-1.71, 5.55, 19.56], [-4.23, 6.63, 20.29], [-4.36, 3.37, 19.86], [-4.52, 9.69, 19.43], [-10.97, 8.26, 31.39], [-6.88, 10.34, 31.39], [-9.7, 10.79, 31.47], [-8.15, 7.81, 31.47], [-8.76, 12.67, 29.8], [-9.09, 5.93, 29.79], [-6.49, 8.09, 29.17], [-8.93, 9.3, 29.17], [-6.59, 10.92, 28.8], [-11.26, 7.68, 28.8], [-9.43, 11.34, 27.29], [-8.42, 7.27, 27.29], [-8.32, 4.44, 26.92], [-10.75, 5.66, 26.92], [-7.26, 9.6, 26.33], [-10.6, 9.0, 26.33], [-9.2, 11.8, 24.63], [-8.65, 6.81, 24.63], [-11.55, 7.08, 24.63], [-6.3, 11.52, 24.63], [-10.62, 9.04, 22.94], [-7.31, 9.54, 22.99], [-8.37, 4.38, 22.29], [-10.78, 5.61, 22.4], [-8.6, 7.23, 21.99], [-9.36, 11.35, 22.0], [-11.13, 7.58, 20.41], [-6.85, 10.86, 20.44], [-6.69, 7.97, 20.39], [-9.04, 9.23, 19.53], [-9.14, 5.75, 19.45], [-8.92, 12.64, 19.43], [-1.23, 3.4, 31.39], [-11.75, 12.78, 31.39], [0.03, 5.92, 31.47], [-13.01, 10.25, 31.47], [0.97, 7.81, 29.8], [-13.96, 8.36, 29.79], [-11.36, 10.52, 29.17], [0.81, 4.44, 29.17], [-11.46, 13.35, 28.8], [-1.52, 2.82, 28.8], [0.3, 6.47, 27.29], [-13.29, 9.7, 27.29], [-13.18, 6.87, 26.92], [-1.02, 0.79, 26.92], [-12.12, 12.04, 26.33], [-0.86, 4.14, 26.33], [0.53, 6.93, 24.63], [-13.51, 9.25, 24.63], [-1.82, 2.22, 24.63], [-11.17, 13.96, 24.63], [-0.78, 4.24, 23.0], [-12.1, 12.18, 22.84], [-13.14, 6.96, 22.34], [-0.97, 0.91, 22.34], [-13.28, 9.82, 22.04], [0.28, 6.54, 21.87], [-1.11, 3.08, 20.5], [-11.26, 13.77, 20.31], [-11.31, 10.64, 20.37], [1.24, 5.1, 19.44], [-13.4, 8.77, 19.42], [1.3, 8.34, 19.43]], "largest_force_eV_per_A": 0.04}, "run_times": ["structure search with the learned potential PET-MAD and D3 (196 atoms): 315 s on 16 vCPUs (AMD EPYC).", "r²SCAN+rVV10 relaxation of a slab in our DFT code, 7 runs (100 to 196 atoms): 1,387 to 10,545 s each on 16 vCPUs (Intel Xeon).", "r²SCAN+rVV10 single point of a slab in our DFT code, 3 runs (196 atoms): 1,533 to 3,031 s each on 60 vCPUs (AMD EPYC, Intel Xeon).", "r²SCAN+rVV10 single point of a slab in our DFT code (100 atoms): 542 s on 16 vCPUs (Intel Xeon).", "r²SCAN+rVV10 relaxation of a slab in our DFT code, 3 runs (96 atoms): 288 to 415 s each on 16 vCPUs (Intel Xeon).", "r²SCAN+rVV10 single point of a slab in our DFT code, 3 runs (96 atoms): 135 to 229 s each on 16 vCPUs (AMD EPYC, Intel Xeon).", "a step, with no result as it stopped with an error, 6 runs: 523 to 981 s each on 16 vCPUs (Intel Xeon)."]}